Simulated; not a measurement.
{"formula": "Cs3KMn2Br8", "space_group": "P-3m1", "property": "electric field gradients and quadrupole couplings", "method": {"name": "r²SCAN+U+rVV10 (U = 1.7 eV on Mn)", "program": "dft", "known_error": "In our tests on 74 crystals, none a known magnet or with a U, 83 quadrupole couplings lay typically 10% from the measured ones, but small ones can be far off, and in four salts with nearly degenerate d orbitals Fe's Mössbauer splittings were mostly 1.6 to 3 times too large."}, "notes": ["The gradients are for atoms at rest. Vzz is the tensor's principal value of largest size. A coupling is the size of eQVzz/h, for the isotope's tabulated quadrupole moment Q (Stone, IAEA, INDC(NDS)-0833, 2021). A site's number counts its element's sites in the structure's order.", "The gradients are those of the magnetic state, whose order, uneven filling of the orbitals or slight distortion can give a site a gradient or an asymmetry that the structure's symmetry forbids. Where it makes a site's atoms differ, the largest is given. An NQR line leaves out the hyperfine field of that order, which would split it.", "The remaining notes are on the crystal's structure and ground state.", "In our tests on five chlorides and bromides, the gap in r²SCAN with a U was up to 1.5 eV too narrow.", "r²SCAN+U+rVV10 can choose the wrong magnetic order, or give one to a crystal that really has none."], "values": {"sites": {"Cs1": {"Vzz_1e21_V_per_m2": -4.75, "asymmetry": 0.0, "isotope": "133Cs", "quadrupole_coupling_size_MHz": 0.394, "highest_NQR_line_MHz": 0.084}, "Cs2": {"Vzz_1e21_V_per_m2": -4.83, "asymmetry": 0.0, "isotope": "133Cs", "quadrupole_coupling_size_MHz": 0.4, "highest_NQR_line_MHz": 0.086}, "K": {"Vzz_1e21_V_per_m2": -1.2, "asymmetry": 0.0, "isotope": "39K", "quadrupole_coupling_size_MHz": 1.75, "highest_NQR_line_MHz": 0.877}, "Mn": {"Vzz_1e21_V_per_m2": -3.25, "asymmetry": 0.0, "isotope": "55Mn", "quadrupole_coupling_size_MHz": 25.9, "highest_NQR_line_MHz": 7.78}, "Br1": {"Vzz_1e21_V_per_m2": 15.8, "asymmetry": 0.0, "Vzz_axis": "along c (towards a neighbouring Mn)", "isotope": "79Br", "quadrupole_coupling_size_MHz": 118, "highest_NQR_line_MHz": 58.9}, "Br2": {"Vzz_1e21_V_per_m2": 11.5, "asymmetry": 0.1, "Vzz_axis": "towards a neighbouring Mn", "isotope": "79Br", "quadrupole_coupling_size_MHz": 86.1, "highest_NQR_line_MHz": 43.1}}}, "structure": {"cell": {"a": 7.867, "c": 10.172}, "sites": [["Cs", "1a", 0, 0, 0], ["Cs", "2d", "1/3", "2/3", 0.3882], ["K", "1b", 0, 0, 0.5], ["Mn", "2d", "1/3", "2/3", 0.8108], ["Br", "2d", "1/3", "2/3", 0.0509], ["Br", "6i", 0.1684, 0.8316, 0.7007]], "relaxed_in": "r²SCAN+U+rVV10 (U = 1.7 eV on Mn)", "starting_structure": "a calculated one from the Alexandria database"}, "ground_state": {"method": "r²SCAN+U+rVV10", "program": "dft", "energy_above_hull_meV_per_atom": 69, "magnetic_order": "antiferromagnetic"}, "notes_on_the_results": {"notes": ["By Löwdin's projections, Br1's p orbital along the axis of Vzz holds 1.76 electrons, and the two across it 1.92 each on average; Br2's p orbital along the axis of Vzz holds 1.82 electrons, and the two across it 1.88 each on average. These counts move charge from anions to cations, so they compare only between sites with like neighbours, and to about 0.03 electron. In our tests an imbalance of under 0.2 electron followed the gradient poorly."]}, "run_times": {"this_property": ["r²SCAN+U+rVV10 single point with electric field gradients (28 atoms, 72 k-points, spin-polarised): 76 s on 16 vCPUs (Intel Xeon).", "r²SCAN+U+rVV10 single point (28 atoms, 72 k-points, spin-polarised): 83 s on 16 vCPUs (AMD EPYC).", "Together these used 42 vCPU-minutes."]}}